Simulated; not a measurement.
{"formula": "Hf6CuAs2", "space_group": "P-62m", "property": "relaxed structure and formation energy", "method": {"name": "r²SCAN", "program": "dft", "known_error": "On compounds other than oxides and halides in our tests, it missed measured formation enthalpies by 0.06 eV per atom and volumes by 1.6% on average. Its competing phases and elements may have used any of our builds. Put on one zero, their energies agreed within 0.13 meV per atom in nine of ten, but about one magnetic run in fifty ended in another state."}, "notes": ["A learned potential took the relaxation's first steps, and DFT finished it. No distortion of lower symmetry was looked for, except any that an order of spins or orbitals brings, so the crystal may be unstable against one.", "The values with spin–orbit coupling rest on a further run, with no atom moved. All the others leave it out.", "The hull is built from a list of measured and predicted phases of these elements, in the same method. Most of those were relaxed by a learned potential and then loosely by DFT, which in a few left the potential's cell as it was.", "In our tests the cohesive energies of 22 transition metals missed by 0.4 eV per atom on average, and a compound carries its elements' errors in proportion.", "The states at the Fermi level are averaged over about 0.1 eV.", "A label such as Hf1 counts that element's sites, in the structure's order.", "The formation energy is relative to hcp Hf, fcc Cu and black As (not its usual form).", "Our list of phases has no other structure of this formula, so none was compared."], "values": {"formation_energy_eV_per_atom": -0.647, "energy_above_hull_meV_per_atom": 16, "cohesive_energy_eV_per_atom": 5.96, "band_gap_eV": 0.0, "states_at_fermi_level_per_eV_per_atom": 0.67, "unenhanced_sommerfeld_coefficient_mJ_per_K2_per_mol_of_atoms": 1.57, "density_g_per_cm3": 12.51, "volume_Å3_per_atom": 18.94, "magnetic_order": "none", "formation_energy_with_spin_orbit_eV_per_atom": -0.648, "band_gap_with_spin_orbit_eV": 0.0, "states_at_fermi_level_with_spin_orbit_per_eV_per_atom": 0.67, "dimensions_of_bonding": 3, "is_polar": false, "nearest_neighbours_Å": {"Hf–Cu": 2.58, "Hf–As": 2.81}, "neighbours": {"Hf1": "4 As at 2.87 Å, 1 Cu at 3.01 Å and 8 Hf (2 at 3.10, 4 at 3.20 and 2 at 3.64 Å)", "Hf2": "2 Cu at 2.58 Å, 2 As at 2.81 Å and 10 Hf (8 at 3.10 to 3.20 and 2 at 3.64 Å)", "Cu": "9 Hf (6 at 2.58 and 3 at 3.01 Å)", "As": "9 Hf (3 at 2.81 and 6 at 2.87 Å)"}, "shortest_distances_of_other_pairs_Å": {"Cu–Cu": 3.64}, "lowest_mixture_of_other_formulas": [{"formula": "Hf3As", "space_group": "C2/c", "share_of_atoms": 0.578, "formation_energy_eV_per_atom": -0.719, "structure_is_from": "the Materials Project"}, {"formula": "Hf2As", "space_group": "Pnnm", "share_of_atoms": 0.233, "formation_energy_eV_per_atom": -0.904, "structure_is_from": "the Materials Project"}, {"formula": "Hf7Cu10", "space_group": "Cmce", "share_of_atoms": 0.189, "formation_energy_eV_per_atom": -0.19, "structure_is_from": "the Materials Project"}], "energy_above_that_mixture_meV_per_atom": 16}, "structure": {"cell": {"a": 7.356, "c": 3.638}, "sites": [["Hf", "3f", 0.4093, 0, 0], ["Hf", "3g", 0.7508, 0, 0.5], ["Cu", "1a", 0, 0, 0], ["As", "2d", "1/3", "2/3", 0.5]], "relaxed_in": "r²SCAN", "before_relaxation": {"source": "a calculated one from the Alexandria database", "space_group": "P-62m", "cell": {"a": 7.408, "c": 3.635}, "sites": [["Hf", "3f", 0.409, 0, 0], ["Hf", "3g", 0.7487, 0, 0.5], ["Cu", "1a", 0, 0, 0], ["As", "2d", "1/3", "2/3", 0.5]]}}, "notes_on_the_results": {"notes": ["Through its 4 As, Hf1 shares edges with 8 Hf, and corners with 16 Hf (Hf–As–Hf 68 to 141°). Through its 2 As, Hf2 shares edges with 2 Hf, and corners with 12 Hf (Hf–As–Hf 68 to 141°). That count leaves out Cu.", "The relaxed crystal is itself among the listed phases, one from Alexandria.", "No lower state came from starting with parallel spins."]}, "run_times": {"relaxation_and_ground_state": ["The learned potential PET-MAD, first guess at the structure, which DFT may not use (9 atoms): 9 s on 4 vCPUs (AMD EPYC).", "r²SCAN single point, 5 runs (9 atoms): from 18 s (250 k-points, light settings) to 43 s (63 k-points, spin-polarised) on 4 vCPUs (Intel Xeon), summing to 2.5 min.", "r²SCAN relaxation (9 atoms, 250 k-points, 6 steps): 40 s on 4 vCPUs (Intel Xeon).", "r²SCAN single point with band energies (9 atoms, 297 k-points, bands at 132 k-points): 26 s on 16 vCPUs (Intel Xeon).", "r²SCAN single point with density of states (9 atoms, 128 k-points, 1,024-point k-mesh for the density of states): 41 s on 4 vCPUs (Intel Xeon).", "r²SCAN+SOC single point with density of states (9 atoms, 128 k-points, 1,024-point k-mesh for the density of states): 19 s on 16 vCPUs (AMD EPYC).", "Together these used 28 vCPU-minutes."]}}